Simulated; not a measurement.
{"material": "amorphous Sb₂₀As₁₀Se₅₃Te₁₇", "nominal_atomic_percent": {"As": 10.0, "Sb": 20.0, "Se": 53.0, "Te": 17.0}, "how_its_cells_were_made": "A learned potential (a NEP) cooled 6 melts of about 100 atoms (starting temperature 1200 K) at 0.7 K/ps, under 0.3 GPa, and another, PET-MAD, annealed them. VASP, in r²SCAN+rVV10 without spin, then relaxed each glass's atoms and volume at 0 K. The melts were cooled under a load, which was chosen to bring six trial glasses near their measured densities. So fast a quench leaves more disorder than a real glass has, and the composition may really crystallise or unmix.", "cell": "Number 1 of 6. One cell's values scatter about the glass's.", "atoms_in_the_cell": {"As": 10, "Sb": 20, "Se": 53, "Te": 17}, "structure": {"method": "A learned potential's quench, last relaxed in r²SCAN+rVV10 by our DFT code.", "cubic_cell_side_angstrom": 14.5, "positions_angstrom": {"As": [[10.34, 12.9, 12.39], [4.8, 0.49, 1.18], [5.72, 2.23, 4.94], [8.06, 14.02, 2.4], [3.41, 5.72, 1.35], [1.73, 9.66, 11.04], [10.81, 12.58, 5.25], [3.45, 12.08, 5.73], [10.04, 7.6, 12.58], [12.16, 7.2, 9.11]], "Sb": [[12.87, 10.65, 7.68], [0.01, 13.66, 5.67], [0.56, 1.81, 8.58], [2.04, 2.27, 13.73], [12.95, 7.87, 4.01], [3.29, 6.53, 12.0], [13.32, 1.8, 11.92], [12.12, 9.76, 0.58], [4.07, 4.89, 8.48], [13.58, 12.67, 10.7], [12.08, 4.75, 12.67], [1.99, 4.5, 5.32], [7.91, 4.46, 12.07], [8.78, 0.4, 9.74], [8.88, 4.96, 8.03], [12.45, 4.56, 6.72], [4.52, 11.32, 8.99], [2.77, 8.0, 6.77], [1.64, 9.6, 2.66], [5.87, 12.86, 11.84]], "Se": [[13.81, 8.18, 7.64], [11.01, 10.26, 5.9], [11.52, 7.57, 1.84], [9.91, 4.19, 10.36], [3.23, 3.37, 1.82], [13.76, 10.53, 2.68], [0.24, 11.06, 5.86], [4.17, 9.79, 5.25], [4.5, 7.48, 8.69], [1.74, 6.0, 14.11], [8.69, 13.31, 6.31], [1.14, 0.67, 11.72], [14.24, 4.22, 11.36], [8.79, 1.41, 3.83], [6.58, 6.37, 11.06], [0.87, 7.19, 3.28], [11.08, 9.22, 9.78], [6.58, 11.32, 0.11], [5.4, 13.11, 4.71], [13.15, 4.0, 0.52], [1.32, 13.95, 7.98], [2.07, 10.43, 8.76], [10.26, 3.15, 6.72], [1.16, 7.33, 10.72], [6.57, 1.61, 10.5], [13.88, 10.12, 11.24], [3.38, 2.26, 5.59], [7.79, 12.49, 10.09], [3.83, 13.54, 10.24], [6.18, 4.29, 3.82], [11.02, 12.43, 10.1], [5.45, 8.4, 2.37], [7.1, 0.63, 0.53], [1.53, 5.19, 7.8], [9.71, 0.77, 12.15], [3.98, 6.19, 5.22], [9.63, 9.59, 13.68], [12.59, 5.14, 4.21], [10.51, 11.13, 2.26], [6.77, 2.65, 7.07], [3.42, 4.18, 10.95], [10.7, 6.74, 7.2], [12.66, 1.25, 9.48], [14.17, 2.27, 6.13], [5.45, 5.44, 0.07], [4.31, 0.99, 13.42], [2.24, 13.14, 3.99], [12.06, 13.67, 6.96], [12.99, 13.87, 3.27], [12.65, 13.2, 13.13], [12.47, 7.29, 12.71], [9.2, 5.78, 13.98], [5.21, 10.38, 11.31]], "Te": [[12.41, 1.78, 3.6], [8.51, 3.62, 2.65], [9.01, 7.51, 4.07], [5.78, 7.98, 14.37], [7.25, 11.46, 5.36], [5.07, 1.11, 8.49], [11.13, 2.55, 1.08], [4.51, 12.11, 1.29], [0.59, 2.71, 2.73], [7.01, 7.38, 5.98], [1.9, 9.21, 14.33], [10.36, 13.46, 1.2], [2.37, 12.0, 14.01], [1.02, 0.45, 1.15], [7.86, 9.35, 2.28], [8.61, 8.08, 10.02], [7.58, 9.41, 7.77]]}}, "density": {"method": "The volume that VASP's r²SCAN+rVV10 gave after the learned potential's quench.", "known_error": "It was about 4% under the measured density in 32 chalcogenide glasses and films.", "g_per_cm3": 5.2}, "thermal_conductivity": {"method": "Calculated by the harmonic theory of Allen and Feldman, in r²SCAN+rVV10 without spin, by our plane-wave PAW DFT code. That relaxed the cell's atoms again at its volume, to 0.003 eV/Å, and found its force constants by perturbation theory, at 300 eV and Γ. They were interpolated to 4×4×4 wavevectors. The long-ranged forces of the Born charges are left out in this cell, where the filled and empty levels at that k-point, which may be a defect's, lie within 0.5 eV, and the levels there are smeared by 0.05 eV. A mode's diffusivity sums its couplings to the others by the heat flux, and we gave that sum's delta function a Gaussian's standard deviation of 0.32 meV, which is four spacings of the lower half of the modes. The modes have Bose–Einstein statistics, and the structure is frozen at every temperature. Anharmonicity, the long free paths of sound waves, any electrons' heat and a film's interfaces are left out.", "known_error": "It usually reads low, and it failed its check on changes. For about 35 chalcogenide glasses and films at room temperature, it gave a median of about 0.75 of the measured value, and 0.6 to 1.15 for eight in ten. Most bulk selenides read about 0.7, as did Ge₂Sb₂Te₅, the best-measured film, while one laboratory's films and two Te-rich glasses mostly read high. It followed the changes among bulk Ge–Ga–Se glasses, but among like tellurides it did worse than assuming none. Other temperatures are unchecked, and many such glasses soften or crystallise below 600 K.", "at_300_k_w_per_m_k": 0.151, "along_x_y_and_z_at_300_k_w_per_m_k": [0.161, 0.15, 0.143], "by_temperature_w_per_m_k": {"100 K": 0.14, "150 K": 0.147, "200 K": 0.149, "250 K": 0.15, "300 K": 0.151, "400 K": 0.152, "500 K": 0.152, "600 K": 0.152}}, "run_times": ["r²SCAN+rVV10 relaxation, perturbation theory and Allen–Feldman sums in our DFT code (100 atoms): 992 s on 16 vCPUs (AMD EPYC)."]}